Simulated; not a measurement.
{"formula": "HfMnSb2", "space_group": "P-3m1", "property": "relaxed structure and formation energy", "method": {"name": "r²SCAN", "program": "dft", "known_error": "On magnetic metals in our tests, it missed measured formation enthalpies by 0.08 eV per atom and volumes by 2% on average."}, "notes": ["A learned potential took the relaxation's first steps, and DFT finished it. No distortion of lower symmetry was looked for, except any that an order of spins or orbitals brings, so the crystal may be unstable against one.", "The values with spin–orbit coupling rest on a further run, with no atom moved and the spins started along c. All the others leave it out.", "The hull is built from a list of measured and predicted phases of these elements, in the same method. Most of those were relaxed by a learned potential and then loosely by DFT, which in a few left the potential's cell as it was.", "In our tests the cohesive energies of 22 transition metals missed by 0.4 eV per atom on average, and a compound carries its elements' errors in proportion.", "The states at the Fermi level are averaged over about 0.1 eV.", "Our list of phases has no other structure of this formula, so none was compared.", "r²SCAN can give a metal moments that are too large, or that the real one lacks, and can choose the wrong order."], "values": {"formation_energy_eV_per_atom": -0.443, "energy_above_hull_meV_per_atom": 0, "cohesive_energy_eV_per_atom": 4.11, "band_gap_eV": 0.0, "states_at_fermi_level_per_eV_per_atom": 0.38, "unenhanced_sommerfeld_coefficient_mJ_per_K2_per_mol_of_atoms": 0.89, "density_g_per_cm3": 8.45, "volume_Å3_per_atom": 23.43, "magnetic_order": "ferromagnetic", "kind_of_order_is_decided_in_this_method": true, "net_moment_μB_per_formula_unit": 4.27, "formation_energy_with_spin_orbit_eV_per_atom": -0.444, "band_gap_with_spin_orbit_eV": 0.0, "states_at_fermi_level_with_spin_orbit_per_eV_per_atom": 0.35, "dimensions_of_bonding": 3, "is_polar": false, "nearest_neighbours_Å": {"Mn–Sb": 2.81, "Hf–Sb": 2.91}, "neighbours": {"Hf": "6 Sb at 2.91 Å and 2 Mn at 3.26 Å", "Mn": "6 Sb at 2.81 Å and 2 Hf at 3.26 Å", "Sb": "3 Mn at 2.81 Å and 3 Hf at 2.91 Å"}, "shortest_distances_of_other_pairs_Å": {"Sb–Sb": 3.88}, "lowest_mixture_of_other_formulas": [{"formula": "HfSb", "space_group": "Cmcm", "share_of_atoms": 0.5, "formation_energy_eV_per_atom": -0.624, "structure_is_from": "the Materials Project"}, {"formula": "MnSb", "space_group": "P6_3/mmc", "share_of_atoms": 0.5, "formation_energy_eV_per_atom": -0.235, "structure_is_from": "the Materials Project"}], "energy_above_that_mixture_meV_per_atom": -13}, "structure": {"cell": {"a": 4.076, "c": 6.514}, "sites": [["Hf", "1a", 0, 0, 0], ["Mn", "1b", 0, 0, 0.5], ["Sb", "2d", "1/3", "2/3", 0.2636]], "relaxed_in": "r²SCAN", "before_relaxation": {"source": "a calculated one from the Materials Cloud three-dimensional crystals database, as copied in the data set Massive Atomic Diversity", "space_group": "P-3m1", "cell": {"a": 3.969, "c": 6.306}, "sites": [["Hf", "1a", 0, 0, 0], ["Mn", "1b", 0, 0, 0.5], ["Sb", "2d", "1/3", "2/3", 0.2784]]}}, "notes_on_the_results": {"notes": ["The formation energy is relative to hcp Hf, antiferromagnetic δ-Mn (lower in r²SCAN than its usual form) and rhombohedral Sb.", "The relaxed crystal is itself among the listed phases, one from our own calculations."]}, "run_times": {"relaxation_and_ground_state": ["r²SCAN single point, 3 runs (spin-polarised): from 14 s (4 atoms, 144 k-points) to 22 s (8 atoms, 288 k-points, light settings) on 4 vCPUs (Intel Xeon), summing to 54 s.", "r²SCAN single point, 7 runs (spin-polarised): from 14 s (8 atoms, 288 k-points, light settings) to 40 s (16 atoms, 144 k-points, light settings) on 16 vCPUs, summing to 2.8 min.", "r²SCAN relaxation (4 atoms, 450 k-points, spin-polarised, 6 steps): 2.1 min on 4 vCPUs (Intel Xeon).", "r²SCAN relaxation, 3 runs (spin-polarised, 5 steps): from 29 s (8 atoms, 225 k-points) to 2.1 min (4 atoms, 2,560 k-points) on 16 vCPUs, summing to 4.5 min.", "r²SCAN single point with band energies (4 atoms, 3,072 k-points, bands at 274 k-points, spin-polarised): 53 s on 16 vCPUs (AMD EPYC).", "r²SCAN single point with density of states (4 atoms, 1,728 k-points, spin-polarised): 13 s on 16 vCPUs (AMD EPYC).", "r²SCAN+SOC single point with density of states (4 atoms, 1,728 k-points): 42 s on 16 vCPUs (AMD EPYC).", "Together these used 2.6 vCPU-hours."]}}